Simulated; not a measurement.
{"formula": "Hg4ZnTe5", "space_group": "R3m", "property": "vacancy", "of": {"defect": "Hg vacancy", "charge": 0}, "method": {"name": "r²SCAN+rVV10 supercell, relaxed in a fixed cell", "program": "dft", "known_error": "In 25 pure metals the vacancy's energy was 0.3 eV from the measured one on average and up to 1.1 eV off; no alloy or metallic compound was checked, and of magnetic compounds only two oxides, whose O vacancies were 0.3 and 0.9 eV too high."}, "notes": ["An element's sites are numbered in the order in which the structure lists them.", "The values leave out spin–orbit coupling."], "caution": "The crystal's structure or ground state is in some doubt; see the notes after the results.", "structure": {"cell": {"a": 4.548, "c": 55.91}, "sites": [["Hg", "3a", 0, 0, 0], ["Hg", "3a", 0, 0, 0.1967], ["Hg", "3a", 0, 0, 0.4015], ["Hg", "3a", 0, 0, 0.5984], ["Zn", "3a", 0, 0, 0.7998], ["Te", "3a", 0, 0, 0.1462], ["Te", "3a", 0, 0, 0.3513], ["Te", "3a", 0, 0, 0.5482], ["Te", "3a", 0, 0, 0.7527], ["Te", "3a", 0, 0, 0.9497]], "relaxed_in": "r²SCAN+rVV10", "starting_structure": "a calculated one from the Materials Project"}, "values": {"formation_energy_with_its_atom_put_in_its_element_eV": null, "element_as": null, "change_of_net_moment_muB": null}, "ground_state": {"method": "r²SCAN+rVV10", "program": "dft", "energy_above_hull_meV_per_atom": 14, "magnetic_order": "none"}, "notes_on_the_results": {"notes": ["Its energy isn't settled. It seems to shift the Fermi level of so small a supercell, which can make its energy far too high. In a supercell of 70 atoms that repeats every 12.0 Å, the calculation gave 1.07 eV for the vacancy on Hg1, against solid Hg (space group R-3m). A lone vacancy's energy in this crystal may be very different, so nothing here counts as a value. A learned potential (PET-OMat) gave DFT its first guess.", "The remaining notes are on the crystal's structure and ground state.", "The ground state's bands, in r²SCAN+rVV10, touch or overlap only slightly, and that functional can close a real gap."]}, "run_times": {"this_property": ["The learned potential PET-OMat, relaxations of a supercell with a vacancy (69 atoms, 4 defect positions): 52 s on 16 vCPUs (AMD EPYC).", "r²SCAN+rVV10 relaxation in a fixed cell, 9 runs (12 k-points): from 2.5 min (70 atoms, 5 steps) to 3.6 min (69 atoms, 6 steps) on 16 vCPUs (AMD EPYC), summing to 29 min.", "r²SCAN+rVV10 single point, 8 runs: from 57 s (10 atoms, 525 k-points) to 8.8 min (69 atoms, 75 k-points) on 16 vCPUs (AMD EPYC), summing to 32 min.", "r²SCAN+rVV10 single point (10 atoms, 84 k-points): 41 s on 4 vCPUs (AMD EPYC).", "Together these used 16 vCPU-hours.", "Its runs, timed or not, include those on the perfect crystal, but not any shared ones behind its element's energy."]}}